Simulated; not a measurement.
{"formula": "Cu2ZnIn2S5", "space_group": "Cm", "property": "point defect", "of": {"defect": "Li on Zn's site"}, "method": {"name": "r²SCAN supercell at one k-point, searched from several starting structures in PBEsol, corrected for its size, and set against HSE06's band edges", "program": "VASP 6.6.1, with our DFT code for the band edges and the permittivity, and pydefect 0.10.1 for the correction", "known_error": "Twenty-four acceptors' levels were 0.26 eV from measured ones on average, and mostly too deep; formation energies were 0.5 eV off for Schottky and Frenkel pairs, nearly all in halides, and a like calculation of neutral oxygen vacancies was 0.8 eV off."}, "notes": ["Charges from +1 to −1 were calculated, in a supercell of 50 atoms whose images lie 9.5 Å apart. There, at one mean-value k-point, away from Γ, VASP relaxed eight defect structures with PBEsol, and then, with r²SCAN, the best at each charge that the defect held. A relaxation stops, often at its first step in the second functional, once it is predicted to gain under 4 meV more in the first or 8 meV in the second, and that gain is counted. One that runs out of steps may have up to 50 meV left. The size correction (after Kumagai and Oba) uses a static permittivity of 10.5 to 10.9 by axis, from our DFT code's perturbation theory with r²SCAN. That functional gives this crystal a direct gap of only 0.32 eV, so the permittivity is a rough one, from a coarse k-mesh that avoids the points of high symmetry.", "The remaining notes are on the crystal's structure and ground state.", "r²SCAN puts Cu's and Ag's filled d levels too high, so such a compound's gap is typically 0.6 to 1.1 eV too narrow, and can close."], "caution": "Some of these results are doubtful; see the notes after them.", "values": {"host_band_gap_eV": 1.16, "stable_charges": [0, -1], "transition_levels": [{"charges": "0/-1", "above_valence_band_eV": 0.52, "below_conduction_band_eV": 0.63}], "formation_energy_with_fermi_level_at_valence_band_top_eV": {"0": 0.12, "-1": 0.65}, "formation_energy_with_fermi_level_in_mid_gap_eV": 0.07, "growth_for_these_energies": {"favours_the_defect": "most", "chemical_potentials_from_elements_at_0_K_eV": {"Li": -2.62, "Zn": -1.96}, "in_equilibrium_with": ["the phases into which the crystal would decompose, in its place", "solid ZnS from the Materials Project", "solid CuInS₂ from the Materials Project", "solid Cu₂InS₃ from Alexandria", "solid LiInS₂ from the Materials Project"]}, "unpaired_electrons": {"0": 1, "-1": 0}}, "structure": {"cell": {"a": 20.263, "b": 3.91, "c": 5.477, "beta": 105.68}, "sites": [["Cu", "2a", 0, 0, 0], ["Cu", "2a", 0.1998, 0, 0.2017], ["Zn", "2a", 0.4062, 0, 0.4154], ["In", "2a", 0.5965, 0, 0.6031], ["In", "2a", 0.8025, 0, 0.8183], ["S", "2a", 0.1005, 0, 0.3269], ["S", "2a", 0.3004, 0, 0.5311], ["S", "2a", 0.4963, 0, 0.7749], ["S", "2a", 0.7001, 0, 0.98], ["S", "2a", 0.9073, 0, 0.1755]], "relaxed_in": "r²SCAN", "starting_structure": "a calculated one from the Materials Project"}, "ground_state": {"method": "r²SCAN", "program": "our DFT code", "energy_above_hull_meV_per_atom": 12, "magnetic_order": "none"}, "notes_on_the_results": {"notes": ["Aligned by the mean electrostatic potential, HSE06's valence-band top lies 0.69 eV below r²SCAN's, and its conduction-band bottom 0.13 eV above r²SCAN's, whose gap is 0.33 eV with the supercell's settings. Unless it is said below, a deep level stays put while those edges move, so its depth changes by that edge's shift.", "At a charge of −1, it has 4 S at 2.34 to 2.44 Å, where Zn had 4 S at 2.29 to 2.39 Å. At a charge of 0, with one unpaired electron and 75% of the atoms' spin on five Cu and one S, it has 4 S at 2.36 to 2.43 Å, where Zn had 4 S at 2.29 to 2.39 Å.", "These energies put the crystal 12 meV per atom above its competing phases of other formulas, which is within the functional's error, so it is taken as level with them, which narrows the chemical potentials' range or fixes them.", "The following capture's numbers are only for information, and aren't settled, since its level may in truth be shallow. At a charge of 0 the defect can capture an electron from the conduction-band bottom, which frees 0.63 eV. The atoms then move, by 0.7 amu^½ Å in mass-weighted distance, and give 0.07 eV to phonons, so the emission peaks at 0.56 eV. Of that relaxation, 0.06 eV is the correction for the cell's size, mostly for the ions' polarisation beyond it. The motion and its forces are only those within the cell. They relax too little within the cell for the phonons' energy to be told from noise, but by a classical estimate the band is 0.14 eV wide at half its height at 300 K. As it came, that energy is 29 meV, for a Huang–Rhys factor of 2.5, which is only for information. The two states' parabolas cross 1.1 eV up, which is the classical barrier to capture without light. Any error in HSE06's gap passes into these energies.", "These further numbers aren't settled. At a charge of 0 the search for a trapped hole found one that is bound by 0.16 eV, but only 25% of it lies on its leading atom. The distortion that traps the hole costs 0.09 eV, so that its light would peak at 0.90 eV.", "With the Fermi level at the valence-band top, the formation energy is 1.54 eV at a charge of +1. By these runs that charge is never stable, and in a larger cell the defect may not keep it.", "With the Fermi level less than 0.51 eV below the conduction-band bottom its energy is below zero, so it would form until it had pushed the Fermi level back.", "The depth of the level (0/−1) is nearly all the valence-band top's move to HSE06's and the size correction, so it may in truth be shallow. Only the nearest neighbours are listed, so longer bonds may be left out."]}, "run_times": {"this_property": ["Our DFT code, r²SCAN single point (10 atoms, 48 k-points): 11 s on 4 vCPUs (Intel Xeon 6975P-C).", "Our DFT code, HSE06 single point (10 atoms, 100 k-points): 2.9 min on 16 vCPUs (AMD EPYC).", "Our DFT code, r²SCAN single point with band energies (10 atoms, 100 k-points, bands at 4 k-points): 15 s on 4 vCPUs (AMD EPYC).", "Our DFT code, r²SCAN DFPT permittivity and Born charges with their ground state (10 atoms, 48 k-points): 2.2 min on 16 vCPUs (AMD EPYC).", "Our DFT code, r²SCAN DFPT Γ-point phonons with their ground state (10 atoms, 48 k-points): 14 min on 16 vCPUs (AMD EPYC).", "pydefect, finite-size charge corrections, 16 runs: 2 to 3 s each on 4 vCPUs, summing to 35 s.", "Its runs, timed or not, include those on the perfect crystal, and any on an element, but not those behind its hull of competing phases."]}}